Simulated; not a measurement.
{"formula": "C7H12Ag3N3O6S", "space_group": "P-1", "property": "band gap", "method": {"name": "HSE06, without phonons or spin–orbit coupling, but for the values that name the coupling", "program": "dft", "known_error": "In our tests on 80 compounds of Cu or Ag, HSE06 missed the measured gap by 0.35 eV on average, and was usually too narrow."}, "notes": ["Coordinates of k are in the reciprocal axes of the conventional cell."], "caution": "The crystal's structure or ground state is in some doubt; see the notes after the results.", "structure": {"cell": {"a": 5.904, "b": 8.199, "c": 13.421, "alpha": 92.1, "beta": 78.48, "gamma": 80.66}, "sites": [["Ag", "1a", 0, 0, 0], ["Ag", "1f", 0.5, 0, 0.5], ["Ag", "2i", 0.0431, 0.3261, 0.9668], ["Ag", "2i", 0.1277, 0.9034, 0.4002], ["C", "2i", 0.1367, 0.8647, 0.7123], ["C", "2i", 0.2156, 0.7165, 0.7566], ["C", "2i", 0.2229, 0.0075, 0.7404], ["C", "2i", 0.3631, 0.1547, 0.0908], ["C", "2i", 0.3692, 0.7134, 0.8225], ["C", "2i", 0.3804, 0.0022, 0.8041], ["C", "2i", 0.4572, 0.8544, 0.8463], ["O", "2i", 0.0007, 0.8653, 0.6469], ["O", "2i", 0.1159, 0.4527, 0.2646], ["O", "2i", 0.2482, 0.4964, 0.6095], ["O", "2i", 0.2448, 0.4023, 0.7791], ["O", "2i", 0.2587, 0.0322, 0.0883], ["O", "2i", 0.3241, 0.2857, 0.0441], ["N", "2i", 0.2522, 0.6682, 0.1024], ["N", "2i", 0.2498, 0.6552, 0.4212], ["N", "2i", 0.3654, 0.2322, 0.448], ["H", "2i", 0.1637, 0.1247, 0.7103], ["H", "2i", 0.1883, 0.5795, 0.3743], ["H", "2i", 0.2397, 0.7811, 0.1392], ["H", "2i", 0.2505, 0.2234, 0.4009], ["H", "2i", 0.2465, 0.5796, 0.1538], ["H", "2i", 0.2836, 0.3156, 0.5079], ["H", "2i", 0.2002, 0.6259, 0.4948], ["H", "2i", 0.4087, 0.649, 0.0514], ["H", "2i", 0.4274, 0.5974, 0.8528], ["H", "2i", 0.4995, 0.2827, 0.4083], ["H", "2i", 0.4285, 0.6242, 0.4026], ["H", "2i", 0.4453, 0.114, 0.8212], ["S", "2i", 0.1398, 0.5275, 0.7195]], "relaxed_in": "r²SCAN+rVV10", "starting_structure": "a measured one from the Crystallography Open Database"}, "values": {"band_gap_eV": 3.84, "gap_type": "indirect", "valence_top_at": "zone-boundary point k = (0, 0.5, 0)", "conduction_bottom_at": "zone-boundary point k = (0.5, 0, 0)", "least_direct_gap_eV": 4.0, "least_direct_gap_at": "zone-boundary point k = (0, 0.5, 0)", "band_gap_with_spin_orbit_eV": 3.83}, "ground_state": {"method": "r²SCAN+rVV10", "program": "dft", "energy_above_hull_meV_per_atom": 186, "band_gap_eV": 2.9, "magnetic_order": "none"}, "notes_on_the_results": {"notes": ["The gap with spin–orbit coupling is HSE06's, less the 0.01 eV that the coupling takes from the gap in r²SCAN on this structure.", "The remaining notes are on the crystal's structure and ground state.", "The crystal's relaxation moved far from the starting structure."]}, "run_times": {"this_property": ["HSE06 single point with band energies (64 atoms, 16 k-points, bands at 7 k-points): 46 s on 32 vCPUs (AMD EPYC).", "r²SCAN single point, 2 runs (64 atoms): 13 s (16 k-points) and 33 s (80 k-points) on 16 vCPUs (AMD EPYC).", "r²SCAN single point with band energies, 3 runs (64 atoms, 16 k-points): from 30 s (bands at 82 k-points) to 34 s (bands at 110 k-points) on 16 vCPUs (AMD EPYC), summing to 94 s.", "r²SCAN+SOC single point with band energies (64 atoms, 16 k-points, with a search for the band edges over many further k-points): 44 s on 16 vCPUs (AMD EPYC).", "Together these used 74 vCPU-minutes.", "Of these, the runs added for a study of the band edges with spin–orbit coupling (methods run: r²SCAN, r²SCAN+SOC) used 49 vCPU-minutes.", "A calculation may also rest on runs that weren't added for it."]}}